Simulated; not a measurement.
{"formula": "TiCoZn2", "space_group": "Pmmn", "property": "magnetic ground state among collinear orders", "method": {"name": "r²SCAN", "program": "dft", "known_error": "On metals of V to Ni other than oxides and halides in our tests, it told rightly whether a magnet has a net moment or is an antiferromagnet in 82 of 96, made strong magnets' net moments 14% too large on average, and gave moments to 13 of 22 that have no magnetic order. Its competing phases and elements may have used any of our builds. Put on one zero, their energies agreed within 0.13 meV per atom in nine of ten, but about one magnetic run in fifty ended in another state."}, "notes": ["The moments are spins alone, and a site's is that within a sphere whose radius is about 0.4 of its atom's shortest bond.", "r²SCAN puts the magnetic metals Cr, Fe and Co too low in energy beside many of their compounds, so one that has been made can seem unstable, most of all where that element is among its competing phases.", "Plain r²SCAN's moments in the antiferromagnetic metals that we tested were about right where the measured ones are large, but 1 to 2 μB too high where those are about 2 μB or less. Plain r²SCAN also gives moments, small or large, to many metals that have no magnetic order."], "caution": "Some of these results are doubtful; see the notes after them.", "values": {"magnetic_order": "antiferromagnetic", "kind_of_order_is_decided_in_this_method": true, "net_moment_μB_per_formula_unit": 0.0, "site_moments_μB": {"Ti": [0.43, -0.43], "Co": [1.27, -1.27]}, "list_of_orders": [{"order": "the ground state's order (spins opposed in all of the Co–Ti pairs at 2.50 Å, none at 2.71 Å, all of the Co–Co pairs at 3.75 Å and none of the Co–Ti pairs at 3.93 Å)", "energy_meV_per_magnetic_atom": -65}, {"order": "spins opposed in all of the Co–Co pairs at 3.75 Å (no moment on Ti)", "energy_meV_per_magnetic_atom": -32}, {"order": "parallel spins (0.3 μB on Ti and 0.7 μB on Co)", "energy_meV_per_magnetic_atom": 0}]}, "structure": {"origin_choice": 2, "cell": {"a": 4.247, "b": 5.413, "c": 4.631}, "sites": [["Ti", "2a", 0.25, 0.25, 0.1228], ["Co", "2b", 0.25, 0.75, 0.1618], ["Zn", "4e", 0.25, 0.5057, 0.6481]], "relaxed_in": "r²SCAN", "starting_structure": "a guess, made by putting other elements into a known structure and scaling its cell"}, "ground_state": {"method": "r²SCAN", "program": "dft", "energy_above_hull_meV_per_atom": 56}, "notes_on_the_results": {"notes": ["By their coarse meshes of k-points, the list's energies can be several meV off.", "Spins are opposed in all of the Co–Co pairs at 3.75 Å and in none at 4.25 Å. The spins form (001) layers 1.5 to 3.1 Å apart, two up and two down.", "This is the lowest state found from 29 collinear starts. The list's distances and energies, per Co, are from rougher runs with fewer k-points, on one structure close to the final one. With the two compared states relaxed and with the full k-points, this state lies 55 meV per Co below parallel spins. The list leaves out further states, from +4.1 up."]}}